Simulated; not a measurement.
{"subject": "A step of wet etching: the Ge–O bond of GeH₃–OH, attacked in water by HF₂⁻, with 3 further water molecules", "context": "The molecule can be a dissolved product of etching. The etchant is met in buffered and dilute HF. Clusters and etchants are crossed systematically, so this needn't be a workable etch, and one step's rate isn't a film's etch rate.", "cluster_smiles": "[GeH3:1][OH:2]", "etchant_smiles": "[F-:3].F", "numbered_atoms": "1 is the centre, 2 leaves it, and 3 or an atom like it attacks. Protons on N, O, S and halogens are free to move, so the names are of the starting forms.", "total_charge": -1, "method": {"search": "A learned potential (OrbMol-v2), with a correction for the solvent that we fitted to DFT, searched at random for the complexes, intermediates and saddles, with protons passing directly or by way of the other molecules. It kept only paths on which the named etchant breaks the named bond, though a water may bind the centre too, and which leave the cluster's other bonds whole. So an attack by another of the molecules, on another bond or on a capping group may be faster. Most of that search ran on a quicker network that we taught to copy the potential, which then refined the lowest. All structures are closed shells, so no path by way of radicals, or of the solid's own electrons and holes, was searched.", "structures_and_vibrations": "B3LYP-D4 in PySCF, in a C-PCM continuum of water with SMD's radii (but at least 2 Å for metals), then converged the lowest candidates, followed each saddle downhill to both its ends by relaxations in short steps, and gave the vibrations, by differences of its forces. Its basis is def2-SVP on H to F, and def2-TZVP on heavier atoms without the main groups' f functions, with diffuse functions on N, chalcogens and halogens. Every structure, vibration and energy here is from DFT or beyond. ", "energies": "Final energies are single points by PySCF, in the def2-TZVPD basis with density fitting, in SMD's continuum of water at 25 °C, with SMD18's radii for Br and I and at least 2 Å for each metal. Elements past Kr have def2's scalar-relativistic core potentials, and there is no other relativity, no spin–orbit coupling and no counterpoise correction. The second continuum is C-PCM, with 1.2 times the van der Waals radii (1.32 Å for H, and at least 2.4 Å for metals) and no surface tensions. The values in a vacuum are on the same structures. There most ions with two or more negative charges don't bind their last electrons, which only the basis holds in. CCSD(T) is a composite estimate of its basis limit in a vacuum, with ωB97M-V's solvation energy added: Hartree–Fock in quadruple zeta, MP2's correlation extrapolated from triple and quadruple zeta (both by PySCF), and Psi4's DLPNO-CCSD(T) less its local MP2 in triple zeta, with its normal cut-offs, but for a tight one on pairs and looser ones on triples. The bases are jun-cc-pV(n+d)Z for H, B to F and Al to Cl, cc-pwCVnZ for the d block, and aug-cc-pwCVnZ less its highest diffuse shell for the heavier p block, with core potentials from Cu on. The d block's outer cores and the heavier p block's d shells are correlated, and other cores are frozen. On 14 small reactions of ours, the local approximation was 0.014 eV (0.6% of their mean size) from canonical CCSD(T) on average, and at most 0.04 eV (3%), and bound every complex a little too weakly.", "charges_and_bond_orders": "Charges, Wiberg's bond orders (both in intrinsic atomic orbitals) and frontier levels are ωB97M-V's in SMD. Atoms are numbered by their lines in that point's own structure, and angles are in degrees.", "free_energies": "A free energy adds to each method's energy the zero-point and thermal terms of a rigid rotor and harmonic oscillator, with Grimme's free-rotor entropy for soft modes, at 1 mol/L. Each state is the lowest arrangement that was found for it, with no symmetry number or entropy of conformers, so values are for one bond. Changes of conformer and of hydrogen bonds, the moves of protons away from an intermediate's centre or within the reactants' and products' complexes, and a metal's uptake of water are all taken to be fast.", "barriers_and_rates": "The barrier is the largest rise in free energy along the path, from the separate reactants, their complex, or any intermediate that is reached before that rise's top. B3LYP-D4, with estimated thermal terms, judges which minima off the path are so reached. But where such a minimum seemed deep enough to raise the barrier, and its way in lay within about 30 kJ/mol of that top, ωB97M-V at 25 °C settles it for all methods. Every method's barrier is along the path that is lowest by ωB97M-V, which needn't be its own lowest. Rates are Eyring's, with no tunnelling or recrossing. The continuum is that of pure water at 25 °C at every temperature, which is a rough stand-in for a hot or concentrated bath, and its own entropy is counted in the energy. Bringing molecules together costs a gas's entropy here, so a barrier from the separate reactants probably grows too fast with temperature, by roughly 15 kJ/mol in 100 K, and these rates give no reliable activation energy."}, "known_errors": "These calculations missed their check against measurements, in every method. On 31 measured rates of molecules in water, ωB97M-V's barriers are 13 kJ/mol (17%) off on average, which is over a hundredfold in rate. It orders 49 of 53 clearly different pairs of molecules' rates rightly, but its differences are about as far off as the measured ones are large. Against 19 etch rates of Si, Ge and their compounds, each taken as one site's barrier, it's 27 kJ/mol (30%) off, and orders only 16 of 21 clear pairs rightly, so it doesn't predict selectivities. Its 22 activation energies are 30 kJ/mol (51%) too low on average. No molecule tested an oxidation, fluoride's attack on Si, or any bond of Si or Ge but Si–O, and nothing tested HfO₂, ZrO₂, a low-k film or any III–V compound but AlN. In our own tests, three new searches in place of the one, with an earlier and less thorough way of following them up, moved 102 barriers by 4 kJ/mol (6%) on average, 13 of them by over 10, and by at most 26. Converging and vibrating the structures again in a triple-zeta basis on every atom moved 21 smaller cases' barriers by 1.2 kJ/mol (1.4%) on average, and by at most 4. The forces leave out the grid's response. Adding it, on a finer grid, moved 34 structures' free energies by 0.3 kJ/mol on average (0.4% of a typical barrier), and by at most 3.", "separate_reactants": {"about": "The zero of every level is the cluster alone at 1 mol/L, and the etchant together with its waters at 1 mol/L, each in the continuum. The etchant's waters are arranged as in a further search, for forms with fewer hydrogen bonds, whose softer vibrations lower the free energy. ", "cluster": {"centre": "Ge2", "centre's_charge": 0.84, "centre's_neighbours": [{"atoms": "Ge2–O1", "group": "OH, which leaves", "length_ang": 1.828, "bond_order": 0.74, "charge": -0.9, "hydrogen_bonds_accepted": 0}, {"atoms": "Ge2–H4", "group": "H", "length_ang": 1.539, "bond_order": 0.93, "charge": -0.12, "angle_from_the_leaving_atom": 108}, {"atoms": "Ge2–H5", "group": "H", "length_ang": 1.533, "bond_order": 0.95, "charge": -0.1, "angle_from_the_leaving_atom": 103}, {"atoms": "Ge2–H6", "group": "H", "length_ang": 1.539, "bond_order": 0.93, "charge": -0.12, "angle_from_the_leaving_atom": 108}], "highest_filled_eV": -10.679, "lowest_empty_eV": 1.198}, "etchant_with_its_waters": {"molecules": "HF₂⁻ + 3 H₂O", "highest_filled_eV": -11.33, "imaginary_modes_counted_as_real_per_cm": ["52i"]}}, "mechanism": "associative: the centre takes a new group, and the bond breaks afterwards", "lowest_path_found": [{"point": "the reactants' complex", "molecules": "GeH₄O + HF₂⁻ + 3 H₂O", "free_energy_at_25_C_kJ_per_mol": {"ωB97M-V": 28.5, "PBE0-D3(BJ)": 24.2, "r²SCAN-D4": 19.8, "LC-ωPBE-D3(BJ)": 31.6, "CCSD(T)": 32.3, "ωB97M-V in C-PCM": 23.9}, "energy_without_thermal_terms_by_ωB97M-V_kJ_per_mol": -33.5, "centre": "Ge1", "centre's_charge": 0.83, "centre's_neighbours": [{"atoms": "Ge1–O2", "group": "OH, which leaves", "length_ang": 1.823, "bond_order": 0.73, "charge": -0.84, "hydrogen_bonds_accepted": 2}, {"atoms": "Ge1–H8", "group": "H", "length_ang": 1.538, "bond_order": 0.94, "charge": -0.11, "angle_from_the_leaving_atom": 108}, {"atoms": "Ge1–H9", "group": "H", "length_ang": 1.533, "bond_order": 0.95, "charge": -0.1, "angle_from_the_leaving_atom": 104}, {"atoms": "Ge1–H10", "group": "H", "length_ang": 1.538, "bond_order": 0.94, "charge": -0.11, "angle_from_the_leaving_atom": 108}]}, {"point": "held point 1", "what": "No lower saddle was found for this part, in which Ge1–F4 forms and H14 moves from F3 to O2. In its place this is the structure relaxed with Ge1–F4 held apart, from which DFT falls to the bonded side when it's let go.", "force_left_on_that_bond_eV_per_ang": 0.05, "free_energy_at_25_C_kJ_per_mol": {"ωB97M-V": 65.6, "PBE0-D3(BJ)": 63.5, "r²SCAN-D4": 62.0, "LC-ωPBE-D3(BJ)": 66.1, "CCSD(T)": 70.3, "ωB97M-V in C-PCM": 68.9}, "energy_without_thermal_terms_by_ωB97M-V_kJ_per_mol": 8.0, "centre": "Ge1", "centre's_charge": 0.82, "centre's_neighbours": [{"atoms": "Ge1–O2", "group": "OH, which leaves", "length_ang": 1.863, "bond_order": 0.66, "charge": -0.8, "hydrogen_bonds_accepted": 1}, {"atoms": "Ge1–F4", "group": "F", "length_ang": 3.368, "bond_order": 0, "charge": -0.76, "hydrogen_bonds_accepted": 2, "angle_from_the_leaving_atom": 158}, {"atoms": "Ge1–H8", "group": "H", "length_ang": 1.531, "bond_order": 0.94, "charge": -0.1, "angle_from_the_leaving_atom": 106}, {"atoms": "Ge1–H9", "group": "H", "length_ang": 1.533, "bond_order": 0.95, "charge": -0.09, "angle_from_the_leaving_atom": 106}, {"atoms": "Ge1–H10", "group": "H", "length_ang": 1.525, "bond_order": 0.96, "charge": -0.09, "angle_from_the_leaving_atom": 101}], "other_imaginary_modes_counted_as_real_per_cm": ["7i"]}, {"point": "intermediate 1", "what": "an adduct", "molecules": "GeH₅OF + F⁻ + 3 H₂O", "free_energy_at_25_C_kJ_per_mol": {"ωB97M-V": 29.6, "PBE0-D3(BJ)": 30.7, "r²SCAN-D4": 25.0, "LC-ωPBE-D3(BJ)": 35.1, "CCSD(T)": 41.6, "ωB97M-V in C-PCM": 23.6}, "energy_without_thermal_terms_by_ωB97M-V_kJ_per_mol": -38.4, "centre": "Ge1", "centre's_charge": 0.85, "centre's_neighbours": [{"atoms": "Ge1–O2", "group": "OH₂, which leaves", "length_ang": 2.292, "bond_order": 0.26, "charge": -0.77, "hydrogen_bonds_accepted": 0}, {"atoms": "Ge1–F3", "group": "F", "length_ang": 1.89, "bond_order": 0.46, "charge": -0.68, "hydrogen_bonds_accepted": 0, "angle_from_the_leaving_atom": 179}, {"atoms": "Ge1–H8", "group": "H", "length_ang": 1.529, "bond_order": 0.94, "charge": -0.11, "angle_from_the_leaving_atom": 83}, {"atoms": "Ge1–H9", "group": "H", "length_ang": 1.53, "bond_order": 0.93, "charge": -0.12, "angle_from_the_leaving_atom": 86}, {"atoms": "Ge1–H10", "group": "H", "length_ang": 1.529, "bond_order": 0.94, "charge": -0.11, "angle_from_the_leaving_atom": 83}], "imaginary_modes_counted_as_real_per_cm": ["5i"]}, {"point": "held point 2", "what": "No lower saddle was found for this part, in which Ge1–O2 breaks. In its place this is the structure relaxed with Ge1–O2 held apart, from which DFT falls to the bonded side when it's let go.", "force_left_on_that_bond_eV_per_ang": 0.08, "free_energy_at_25_C_kJ_per_mol": {"ωB97M-V": 37.6, "PBE0-D3(BJ)": 39.0, "r²SCAN-D4": 35.6, "LC-ωPBE-D3(BJ)": 41.2, "CCSD(T)": 44.6, "ωB97M-V in C-PCM": 43.5}, "energy_without_thermal_terms_by_ωB97M-V_kJ_per_mol": -25.5, "centre": "Ge1", "centre's_charge": 0.88, "centre's_neighbours": [{"atoms": "Ge1–O2", "group": "OH₂, which leaves", "length_ang": 3.457, "bond_order": 0.03, "charge": -0.87, "hydrogen_bonds_accepted": 0}, {"atoms": "Ge1–F3", "group": "F", "length_ang": 1.813, "bond_order": 0.58, "charge": -0.61, "hydrogen_bonds_accepted": 0, "angle_from_the_leaving_atom": 177}, {"atoms": "Ge1–H8", "group": "H", "length_ang": 1.532, "bond_order": 0.94, "charge": -0.1, "angle_from_the_leaving_atom": 75}, {"atoms": "Ge1–H9", "group": "H", "length_ang": 1.529, "bond_order": 0.94, "charge": -0.1, "angle_from_the_leaving_atom": 80}, {"atoms": "Ge1–H10", "group": "H", "length_ang": 1.531, "bond_order": 0.94, "charge": -0.1, "angle_from_the_leaving_atom": 75}], "other_imaginary_modes_counted_as_real_per_cm": ["15i"]}, {"point": "the products' complex", "molecules": "GeH₃F₂⁻ + 4 H₂O", "free_energy_at_25_C_kJ_per_mol": {"ωB97M-V": 16.8, "PBE0-D3(BJ)": 20.0, "r²SCAN-D4": 14.3, "LC-ωPBE-D3(BJ)": 24.2, "CCSD(T)": 30.5, "ωB97M-V in C-PCM": 11.7}, "energy_without_thermal_terms_by_ωB97M-V_kJ_per_mol": -50.6, "centre": "Ge1", "centre's_charge": 0.88, "centre's_neighbours": [{"atoms": "Ge1–O2", "group": "OH₂, which leaves", "length_ang": 4.15, "bond_order": 0, "charge": -0.8, "hydrogen_bonds_accepted": 1}, {"atoms": "Ge1–F3", "group": "F", "length_ang": 2.006, "bond_order": 0.35, "charge": -0.67, "hydrogen_bonds_accepted": 1}, {"atoms": "Ge1–F4", "group": "F", "length_ang": 1.982, "bond_order": 0.38, "charge": -0.68, "hydrogen_bonds_accepted": 1}, {"atoms": "Ge1–H8", "group": "H", "length_ang": 1.533, "bond_order": 0.93, "charge": -0.13}, {"atoms": "Ge1–H9", "group": "H", "length_ang": 1.532, "bond_order": 0.94, "charge": -0.12}, {"atoms": "Ge1–H10", "group": "H", "length_ang": 1.532, "bond_order": 0.93, "charge": -0.13}], "imaginary_modes_counted_as_real_per_cm": ["5i"]}], "barrier": {"at_25_C_kJ_per_mol": {"ωB97M-V": 65.6, "PBE0-D3(BJ)": 63.5, "r²SCAN-D4": 62.0, "LC-ωPBE-D3(BJ)": 66.1, "CCSD(T)": 70.3, "ωB97M-V in C-PCM": 68.9}, "range_over_the_methods_kJ_per_mol": 8.3, "that_range_as_percent_of_ωB97M-V's_barrier": 13, "by_ωB97M-V_it_runs": "from the separate reactants to held point 1", "its_parts_by_ωB97M-V_kJ_per_mol": {"energy_in_a_vacuum": 28.2, "the_continuum": -20.3, "zero_point_energy": 7.5, "thermal_enthalpy": -3.1, "minus_T_times_entropy": 53.3}, "the_same_rise_by_the_structures'_B3LYP-D4_kJ_per_mol": 61.7}, "rates": [{"celsius": 25, "barrier_by_ωB97M-V_kJ_per_mol": 65.6, "log10_of_the_rate_per_second_with_1_mol_per_L_of_etchant": {"ωB97M-V": 1.3, "PBE0-D3(BJ)": 1.7, "r²SCAN-D4": 1.9, "LC-ωPBE-D3(BJ)": 1.2, "CCSD(T)": 0.5, "ωB97M-V in C-PCM": 0.7}, "log10_of_the_dilute_rate_constant_from_the_separate_reactants_by_ωB97M-V_L_per_mol_s": 1.3}, {"celsius": 80, "barrier_by_ωB97M-V_kJ_per_mol": 75.3, "log10_of_the_rate_per_second_with_1_mol_per_L_of_etchant": {"ωB97M-V": 1.7, "PBE0-D3(BJ)": 2.0, "r²SCAN-D4": 2.3, "LC-ωPBE-D3(BJ)": 1.7, "CCSD(T)": 1.0, "ωB97M-V in C-PCM": 1.2}}], "another_path": {"mechanism": "associative: the centre takes a new group, and the bond breaks afterwards", "points": ["the reactants' complex", {"point": "held point 3", "what": "No lower saddle was found for this part, in which Ge1–F3 forms. In its place this is the structure relaxed with Ge1–F3 held apart, from which DFT falls to the bonded side when it's let go.", "force_left_on_that_bond_eV_per_ang": 0.08, "free_energy_at_25_C_kJ_per_mol": {"ωB97M-V": 56.5, "PBE0-D3(BJ)": 53.7, "r²SCAN-D4": 54.4, "LC-ωPBE-D3(BJ)": 55.3, "CCSD(T)": 60.1, "ωB97M-V in C-PCM": 50.1}, "energy_without_thermal_terms_by_ωB97M-V_kJ_per_mol": 3.3, "centre": "Ge1", "centre's_charge": 0.81, "centre's_neighbours": [{"atoms": "Ge1–O2", "group": "OH, which leaves", "length_ang": 1.846, "bond_order": 0.69, "charge": -0.82, "hydrogen_bonds_accepted": 2}, {"atoms": "Ge1–F3", "group": "F", "length_ang": 3.367, "bond_order": 0, "charge": -0.7, "hydrogen_bonds_accepted": 1, "angle_from_the_leaving_atom": 176}, {"atoms": "Ge1–H8", "group": "H", "length_ang": 1.534, "bond_order": 0.94, "charge": -0.1, "angle_from_the_leaving_atom": 107}, {"atoms": "Ge1–H9", "group": "H", "length_ang": 1.53, "bond_order": 0.95, "charge": -0.09, "angle_from_the_leaving_atom": 102}, {"atoms": "Ge1–H10", "group": "H", "length_ang": 1.535, "bond_order": 0.94, "charge": -0.1, "angle_from_the_leaving_atom": 107}]}, {"point": "intermediate 2", "what": "an adduct", "molecules": "GeH₄OF⁻ + HF + 3 H₂O", "free_energy_at_25_C_kJ_per_mol": {"ωB97M-V": 44.8, "PBE0-D3(BJ)": 43.8, "r²SCAN-D4": 38.0, "LC-ωPBE-D3(BJ)": 48.5, "CCSD(T)": 57.5, "ωB97M-V in C-PCM": 32.9}, "energy_without_thermal_terms_by_ωB97M-V_kJ_per_mol": -16.4, "centre": "Ge1", "centre's_charge": 0.82, "centre's_neighbours": [{"atoms": "Ge1–O2", "group": "OH, which leaves", "length_ang": 2.074, "bond_order": 0.4, "charge": -0.78, "hydrogen_bonds_accepted": 2}, {"atoms": "Ge1–F3", "group": "F", "length_ang": 2.0, "bond_order": 0.36, "charge": -0.67, "hydrogen_bonds_accepted": 1, "angle_from_the_leaving_atom": 176}, {"atoms": "Ge1–H8", "group": "H", "length_ang": 1.53, "bond_order": 0.93, "charge": -0.12, "angle_from_the_leaving_atom": 90}, {"atoms": "Ge1–H9", "group": "H", "length_ang": 1.53, "bond_order": 0.94, "charge": -0.12, "angle_from_the_leaving_atom": 87}, {"atoms": "Ge1–H10", "group": "H", "length_ang": 1.532, "bond_order": 0.94, "charge": -0.11, "angle_from_the_leaving_atom": 93}]}, {"point": "held point 4", "what": "No lower saddle was found for this part, in which Ge1–O2 breaks and H13 moves from F4 to O2. In its place this is the structure relaxed with Ge1–O2 held apart, from which DFT falls to the bonded side when it's let go.", "force_left_on_that_bond_eV_per_ang": 0.06, "free_energy_at_25_C_kJ_per_mol": {"ωB97M-V": 69.3, "PBE0-D3(BJ)": 70.5, "r²SCAN-D4": 70.4, "LC-ωPBE-D3(BJ)": 71.8, "CCSD(T)": 76.2, "ωB97M-V in C-PCM": 68.0}, "energy_without_thermal_terms_by_ωB97M-V_kJ_per_mol": 13.9, "centre": "Ge1", "centre's_charge": 0.89, "centre's_neighbours": [{"atoms": "Ge1–O2", "group": "OH₂, which leaves", "length_ang": 3.458, "bond_order": 0, "charge": -0.83, "hydrogen_bonds_accepted": 1}, {"atoms": "Ge1–F3", "group": "F", "length_ang": 1.825, "bond_order": 0.56, "charge": -0.59, "hydrogen_bonds_accepted": 1, "angle_from_the_leaving_atom": 159}, {"atoms": "Ge1–H8", "group": "H", "length_ang": 1.528, "bond_order": 0.95, "charge": -0.09, "angle_from_the_leaving_atom": 63}, {"atoms": "Ge1–H9", "group": "H", "length_ang": 1.528, "bond_order": 0.94, "charge": -0.09, "angle_from_the_leaving_atom": 73}, {"atoms": "Ge1–H10", "group": "H", "length_ang": 1.531, "bond_order": 0.95, "charge": -0.09, "angle_from_the_leaving_atom": 97}], "other_imaginary_modes_counted_as_real_per_cm": ["20i"]}, "the products' complex"], "barrier_at_25_C_kJ_per_mol": {"ωB97M-V": 69.3, "PBE0-D3(BJ)": 70.5, "r²SCAN-D4": 70.4, "LC-ωPBE-D3(BJ)": 71.8, "CCSD(T)": 76.2, "ωB97M-V in C-PCM": 68.0}}, "net_reaction": {"about": "That bond's reaction with the neutral reagent, between separate molecules in the continuum with no explicit water, each at 1 mol/L but for water, which is pure. Against eight measured equilibria, ωB97M-V's net reactions are 28 kJ/mol (109%) too favourable for the four in which HF replaces a borate's OH, and 6 (47%) off on average for the rest. Against the NBS tables (Wagman et al., J. Phys. Chem. Ref. Data 11, Suppl. 2, 1982), ωB97M-V in SMD hydrates a lone HF 14 kJ/mol (43%) too weakly, and a water 4 kJ/mol (16%) too strongly, which by itself makes the side with HF too high.", "smiles": "F + [OH][GeH3] >> O + [F][GeH3]", "free_energy_at_25_C_kJ_per_mol": {"ωB97M-V": -31.8, "PBE0-D3(BJ)": -29.4, "r²SCAN-D4": -32.0, "LC-ωPBE-D3(BJ)": -31.5, "CCSD(T)": -27.8, "ωB97M-V in C-PCM": -27.9}, "energy_without_thermal_terms_by_ωB97M-V_kJ_per_mol": -41.0}, "other_saddles_or_held_points": {"about": "These are the structures' own B3LYP-D4 energies, with no thermal terms, above the reactants' complex. None is on the paths above.", "list": [{"between": ["the reactants' complex", "an adduct"], "is_a_saddle": false, "energy_kJ_per_mol": 39.5, "changing_bonds_ang": ["Ge–O 3.46"]}]}, "starts_in_the_search": 9934, "doubts": ["Some of these results are doubtful; see the notes after them."], "series": ["Ge–OH, with H or SiH₃ on the centre, in which what changes is the number of SiH₃ groups on the centre", "Ge–OH, with H or GeH₃ on the centre, in which what changes is the number of GeH₃ groups on the centre", "GeH₃–OH with each etchant"], "structures_ang": {"the separate cluster": ["O -0.482 -0.169 1.288", "Ge -0.008 0.137 -0.451", "H 0.224 -0.626 1.773", "H 1.264 1.003 -0.460", "H -1.227 0.875 -1.015", "H 0.228 -1.221 -1.135"], "the reactants' complex": ["Ge -2.361 -0.007 -1.625", "O -0.808 0.037 -0.672", "F 2.769 0.608 0.797", "F 1.863 -0.823 2.336", "O 0.602 2.244 0.284", "O -0.663 -1.403 1.634", "O 1.783 -0.539 -1.518", "H -3.477 0.587 -0.748", "H -2.056 0.861 -2.852", "H -2.653 -1.471 -1.998", "H -0.839 -0.502 0.161", "H 2.314 -0.130 1.601", "H 0.021 1.542 -0.088", "H 1.425 1.757 0.497", "H -1.244 -1.048 2.323", "H 0.253 -1.195 1.939", "H 0.834 -0.373 -1.324", "H 2.238 -0.145 -0.745"], "held point 1": ["Ge -0.235 -0.717 1.209", "O -0.178 0.560 2.563", "F 0.483 2.768 1.818", "F 0.103 -1.982 -1.895", "O 1.453 0.157 -2.056", "O 0.485 2.551 -1.043", "O -2.389 -2.294 -1.438", "H 1.224 -0.997 0.838", "H -0.953 -1.932 1.808", "H -1.043 0.027 0.150", "H 0.334 0.270 3.336", "H 0.912 -0.696 -1.977", "H 2.299 -0.044 -1.632", "H 0.219 1.849 2.159", "H 0.518 2.548 -0.070", "H 0.811 1.665 -1.328", "H -1.407 -2.152 -1.609", "H -2.636 -1.579 -0.834"], "intermediate 1": ["Ge -1.731 -0.933 -1.198", "O 0.061 0.481 -1.406", "F -3.214 -2.098 -1.075", "F 2.005 -0.453 -0.016", "O 1.042 -2.677 0.942", "O -0.348 2.625 0.295", "O 1.547 1.336 1.792", "H -0.849 -1.884 -2.007", "H -1.503 -0.820 0.311", "H -2.476 0.192 -1.919", "H -0.137 1.313 -0.913", "H 0.845 0.092 -0.911", "H 1.405 -1.826 0.571", "H 0.081 -2.558 0.921", "H 0.020 3.476 0.012", "H 0.332 2.240 0.907", "H 1.168 0.885 2.561", "H 1.752 0.610 1.133"], "held point 2": ["Ge -1.931 -0.648 -0.593", "O 1.011 0.712 -1.795", "F -3.498 -1.383 -0.054", "F 2.110 -0.571 0.228", "O 1.105 -2.951 0.379", "O -0.145 2.675 -0.048", "O 1.157 1.177 1.851", "H -1.285 -1.757 -1.428", "H -1.215 -0.334 0.721", "H -2.370 0.580 -1.396", "H 0.568 1.443 -1.318", "H 1.448 0.197 -1.067", "H 1.480 -2.027 0.314", "H 0.326 -2.940 -0.196", "H -1.093 2.483 0.008", "H 0.261 2.165 0.699", "H 0.537 0.721 2.438", "H 1.533 0.459 1.256"], "the products' complex": ["Ge -1.747 -0.656 0.423", "O 2.250 -0.233 -0.607", "F -0.757 -1.544 1.925", "F -2.730 0.217 -1.060", "O 1.843 -1.330 1.854", "O 0.894 2.147 -0.443", "O -1.105 1.880 -2.421", "H -1.429 0.711 1.040", "H -3.018 -1.404 0.839", "H -0.775 -1.288 -0.577", "H 2.120 -0.678 0.270", "H -1.731 1.273 -1.964", "H 2.215 -2.219 1.953", "H 0.857 -1.450 1.910", "H 0.344 2.064 0.352", "H 1.386 1.289 -0.491", "H 1.767 -0.788 -1.239", "H -0.384 2.008 -1.765"], "held point 3": ["Ge -0.076 -1.252 1.172", "O 1.216 -0.053 0.625", "F -2.556 -3.368 2.016", "F -2.619 -3.952 -0.191", "O 0.194 2.729 -2.204", "O 0.402 2.565 0.529", "O 1.406 0.168 -2.176", "H 0.434 -2.652 0.807", "H -1.286 -0.804 0.351", "H -0.253 -1.059 2.684", "H 2.064 -0.188 1.079", "H -2.585 -3.659 0.904", "H 0.239 2.759 -1.216", "H 0.783 3.438 -2.503", "H 0.692 1.624 0.625", "H -0.448 2.613 0.993", "H 1.005 1.057 -2.292", "H 1.388 0.034 -1.204"], "intermediate 2": ["Ge -1.351 -0.422 -0.078", "O -0.937 0.851 -1.663", "F -1.627 -1.605 1.511", "F -1.962 2.978 -1.557", "O 1.754 1.063 -1.275", "O 2.587 -0.938 0.539", "O 0.794 -1.774 2.556", "H -0.464 -1.496 -0.711", "H -0.761 0.651 0.839", "H -2.854 -0.425 -0.373", "H -1.145 0.445 -2.519", "H 1.900 1.942 -0.896", "H -1.501 1.999 -1.616", "H 0.781 1.028 -1.464", "H 2.203 -0.241 -0.037", "H 1.901 -1.157 1.207", "H 0.821 -1.171 3.313", "H -0.140 -1.727 2.226"], "held point 4": ["Ge -1.708 -0.556 0.622", "O -0.860 1.369 -2.123", "F -1.497 -1.681 2.043", "F -0.845 3.144 -3.820", "O 1.287 1.453 -0.487", "O 2.353 -1.080 0.067", "O 1.218 -2.157 2.429", "H -0.852 -1.214 -0.459", "H -1.181 0.773 1.162", "H -3.216 -0.595 0.366", "H -0.909 0.524 -2.593", "H 0.939 1.805 0.346", "H -0.856 2.107 -2.857", "H 0.496 1.416 -1.092", "H 1.939 -0.204 -0.105", "H 1.935 -1.409 0.892", "H 1.504 -1.672 3.219", "H 0.251 -2.022 2.391"]}, "notes_on_the_results": {"doubts": ["The highest point of the climb is held point 1, and no saddle, so the barrier is only a rough one."]}, "run_times": ["search by a learned potential (OrbMol-v2) plus a model of solvation, 2 runs (12 to 18 atoms): 333 to 839 s each on 16 vCPUs (AMD EPYC).", "convergence of saddles, with the descents to their ends, by B3LYP-D4 in C-PCM water, in PySCF, 6 runs (18 atoms): 283 to 496 s each on 4 vCPUs (Intel Xeon).", "relaxation of the lowest candidates by B3LYP-D4 in C-PCM water, in PySCF, 9 runs (2 to 18 atoms): 12 to 311 s each on 4 vCPUs (AMD EPYC, Intel Xeon).", "vibrations by B3LYP-D4 in C-PCM water, in PySCF, 8 runs (18 atoms): 166 to 297 s each on 16 vCPUs (AMD EPYC, Intel Xeon).", "search by a learned potential (OrbMol-v2) plus a model of solvation, 4 runs (2 to 6 atoms): 10 to 14 s each on 4 vCPUs (AMD EPYC).", "vibrations by B3LYP-D4 in C-PCM water, in PySCF, 5 runs (2 to 12 atoms): 7 to 189 s each on 4 vCPUs (AMD EPYC).", "def2-TZVPD single points in PySCF, in four functionals in SMD water, and in ωB97M-V also in C-PCM and a vacuum, 13 runs (2 to 18 atoms): 11 to 342 s each on 4 vCPUs (AMD EPYC, Intel Xeon)."]}